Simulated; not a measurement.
{"material": "amorphous SiO₂/largely crystalline HfO₂ with an oxide layer of 50% Li and 50% Ta", "family": "dipole layers between amorphous silica and largely crystalline hafnia", "design": {"dopant": "Li", "codopant": "Ta", "share": 50}, "added_cations_1e14_per_cm2": {"Li": 3.63, "Ta": 3.63}, "method": "Learned potentials made this structure. NEP89 quenched the two films, and PET-MAD relaxed them, and then, with every mass set to 25 u, melted the middle of the stack at 5000 K, held it at 3200 K for 4.5 ps, cooled it to 1400 K in 9 ps and then to 100 K, and relaxed it. r²SCAN at 500 eV (PAW, Γ point, dipole correction) then relaxed it for up to 12 steps, towards 0.12 eV/Å. Atoms tagged 0 stayed where the potentials put them, and those tagged 2 moved as one body. The undoped stacks' and crystalline oxides' values were calculated beforehand in the DFT code, with the same PAW files. A threshold shift is the vacuum step of a blank, which is the same stack with a layer of HfO₂, less this stack's.", "check_against_measurements": "This method missed its check: for six elements, differences between mean shifts were 0.32 V off, where 0.25 was allowed and predicting no change gives 0.44. That supports a large change's direction, and not its size. The other quantities are unchecked. No measured shift was compared for Li.", "limits": "There is no silicon channel, gate metal or fixed charge, and the layer was put at the interface by hand. The potentials have no explicit long-range electrostatics. PET-MAD's energies favour large dipoles more than r²SCAN's do, so it probably exaggerates differences between layers. The slab's free faces can set its gap. The melt's height is fixed by an assumed volume for each oxide, which the added thickness mostly repeats.", "note": "This is one small glass. Its step scatters from glass to glass by 0.6 to 1.2 V, depending on the layer, so only the mean of many is a prediction. A state's shares are as the DFT code divides it among the atoms, and another division would give other shares.", "zero_of_the_shifts": "The blank only adds HfO₂ to HfO₂, which should shift nothing, yet its vacuum step lies 0.26 ± 0.05 V from that of the stack with no layer, for an unknown cause. So the zero of these shifts is unsure by about that much, and those from the blank were mostly more negative than the measured ones.", "threshold_shift_of_all_cells_V": {"mean": -0.584, "standard_error": 0.069, "cells": 128, "mean_from_the_stack_with_no_layer": -0.319}, "r2SCAN": {"vacuum_step_hafnia_less_silica_eV": -0.661, "slab_gap_eV": 3.993, "highest_filled_state_shares": {"Si": 0.0, "O": 0.95, "Hf": 0.05, "Li": 0.0, "Ta": 0.0}, "lowest_empty_state_shares": {"Si": 0.01, "O": 0.38, "Hf": 0.09, "Li": 0.01, "Ta": 0.52}, "threshold_shift_V": -0.731, "largest_force_left_eV_per_angstrom": 0.794, "dopants": {"Li": {"effective_coordination_number": 3.19, "oxygen_bond_angstrom": 1.996, "share_of_its_oxygens_on_Si": 0.13, "share_of_its_oxygens_on_Hf": 0.67}, "Ta": {"effective_coordination_number": 4.63, "oxygen_bond_angstrom": 1.922, "share_of_its_oxygens_on_Si": 0.19, "share_of_its_oxygens_on_Hf": 0.56}}, "Si_O_Si_bridges": 45, "oxygens_on_one_Si": 6, "O_O_bonds": 0}, "structure_from_the_learned_potentials": {"cell_angstrom": [10.5, 10.5, 29.0], "elements": "Si O O O O O O O O O Si Si O Si O O O O O Si O O Si Si Si O O Si O O O O O Si Si Si Si O O O Si O Si O O Si O Si O O O O O O O Si Si O O Si O Si Si O O Si O O O O O Si Hf Hf O Hf Hf O O O Hf O Hf O O O O O O O O O O O Hf Hf O O O O O O O O O O O Hf O O O Hf O Hf Hf O Hf O O Hf O Hf Hf O O Hf O O Hf O O Hf Hf O Hf O O O Hf O Hf O O Hf Li O Ta Li O O O Li O O O Ta Ta O Li O O O O Ta", "tags": "01001000000011111010000110011010001111010101011010101011001001100001111011121212221222222221112211222112122112121211121212221112211121211112122111111111111111111111", "positions_angstrom": [[1.001, 0.464, 6.458], [0.772, 9.042, 10.046], [0.733, 9.462, 5.832], [10.414, 1.648, 6.117], [2.885, 8.236, 11.571], [9.079, 9.995, 8.796], [3.467, 5.588, 7.671], [7.79, 6.24, 5.47], [2.524, 7.428, 5.845], [0.857, 7.606, 7.783], [3.625, 1.691, 6.922], [9.263, 5.832, 6.053], [10.084, 1.345, 13.122], [4.174, 9.22, 11.934], [6.596, 1.884, 12.928], [6.744, 4.145, 11.874], [7.489, 6.642, 11.783], [1.061, 4.887, 8.02], [1.337, 10.212, 12.259], [0.24, 6.236, 8.413], [2.949, 3.075, 7.409], [9.174, 3.035, 8.15], [0.988, 7.881, 6.181], [7.932, 5.15, 11.394], [2.37, 3.782, 11.45], [4.939, 6.402, 5.522], [7.831, 2.153, 6.092], [0.578, 1.126, 11.888], [0.107, 6.289, 9.996], [4.55, 7.909, 7.603], [5.275, 2.021, 10.506], [6.599, 3.22, 8.15], [0.977, 0.293, 8.064], [2.572, 4.368, 8.283], [6.54, 2.55, 11.447], [0.07, 10.31, 9.308], [0.229, 6.023, 11.573], [7.502, 8.996, 10.632], [10.41, 6.859, 5.461], [5.497, 8.314, 12.132], [3.802, 6.824, 6.638], [7.797, 2.361, 10.405], [9.294, 2.764, 6.526], [8.071, 4.853, 9.802], [5.089, 1.95, 6.254], [6.574, 7.761, 11.117], [2.795, 4.046, 9.889], [7.906, 3.385, 9.127], [1.534, 2.417, 11.639], [3.947, 0.714, 8.156], [6.42, 1.484, 15.576], [9.305, 6.053, 7.677], [10.389, 0.944, 10.443], [6.349, 5.993, 7.632], [1.576, 5.163, 11.91], [6.784, 2.562, 14.454], [7.565, 9.588, 9.126], [6.233, 4.165, 5.696], [0.451, 7.523, 12.192], [6.339, 5.727, 6.026], [6.504, 0.295, 8.9], [5.004, 0.705, 9.495], [1.327, 8.754, 11.536], [2.498, 0.951, 6.011], [7.126, 8.416, 8.107], [6.422, 2.822, 6.563], [9.533, 4.225, 5.801], [9.445, 5.137, 12.057], [5.707, 7.122, 9.907], [3.517, 3.669, 12.606], [4.387, 10.154, 10.604], [5.906, 7.376, 8.338], [1.698, 3.075, 19.443], [8.716, 2.939, 19.334], [8.516, 9.448, 17.738], [8.733, 7.121, 23.111], [5.208, 8.68, 19.432], [1.729, 8.375, 21.526], [3.435, 9.609, 19.948], [1.732, 0.401, 21.721], [3.482, 9.788, 22.01], [5.231, 8.376, 21.528], [7.12, 5.488, 18.169], [10.485, 5.971, 23.534], [3.481, 3.164, 23.481], [8.732, 5.649, 21.724], [10.482, 8.411, 23.483], [5.23, 3.125, 21.525], [6.978, 3.163, 23.48], [6.981, 8.414, 23.486], [3.483, 0.724, 23.535], [8.755, 6.803, 17.967], [8.9, 4.25, 17.718], [0.129, 7.063, 19.582], [3.482, 4.536, 22.01], [10.482, 9.786, 22.012], [0.892, 1.267, 16.329], [6.526, 7.165, 19.046], [10.482, 3.163, 23.479], [6.981, 0.724, 23.539], [1.732, 3.126, 21.525], [7.016, 9.507, 19.943], [10.46, 4.299, 19.844], [3.482, 5.974, 23.537], [0.081, 8.946, 16.053], [8.731, 8.376, 21.528], [5.234, 0.4, 21.72], [10.334, 0.13, 17.652], [5.134, 10.223, 17.901], [5.231, 5.65, 21.721], [3.25, 4.443, 19.811], [6.981, 9.786, 22.014], [1.704, 9.845, 18.044], [1.733, 7.121, 23.108], [3.306, 0.365, 17.22], [5.256, 4.825, 17.564], [7.045, 0.314, 17.036], [8.731, 0.399, 21.725], [4.979, 6.66, 14.092], [5.232, 1.871, 23.108], [4.424, 6.948, 16.515], [8.732, 1.872, 23.11], [5.231, 7.121, 23.11], [6.98, 5.975, 23.534], [2.816, 1.923, 18.328], [10.044, 1.967, 14.965], [7.58, 1.605, 18.439], [10.482, 0.724, 23.535], [1.733, 1.873, 23.108], [1.796, 6.977, 17.649], [10.331, 9.564, 19.728], [1.796, 8.35, 19.418], [6.98, 4.537, 22.01], [10.461, 1.827, 18.907], [10.483, 4.537, 22.009], [3.054, 9.17, 16.048], [7.26, 4.367, 19.805], [2.358, 7.347, 14.388], [8.681, 8.29, 19.42], [1.734, 5.651, 21.718], [10.478, 5.644, 18.162], [3.478, 8.415, 23.48], [8.731, 3.125, 21.526], [3.44, 5.566, 18.146], [8.78, 4.876, 15.65], [8.938, 0.789, 16.126], [5.325, 5.499, 15.543], [1.885, 2.789, 16.739], [5.56, 3.7, 14.588], [3.534, 1.717, 15.603], [4.003, 9.668, 13.468], [8.879, 8.011, 16.435], [3.41, 4.644, 15.664], [8.312, 3.155, 14.693], [3.637, 7.197, 19.295], [3.238, 3.195, 14.518], [4.444, 8.422, 14.989], [7.123, 5.716, 15.99], [3.042, 6.52, 12.903], [5.983, 9.151, 15.609], [1.642, 4.378, 17.82], [0.008, 6.14, 15.975], [1.394, 3.135, 14.595], [1.272, 7.558, 15.864]]}, "structure_after_r2SCAN": {"cell_angstrom": [10.5, 10.5, 29.0], "elements": "Si O O O O O O O O O Si Si O Si O O O O O Si O O Si Si Si O O Si O O O O O Si Si Si Si O O O Si O Si O O Si O Si O O O O O O O Si Si O O Si O Si Si O O Si O O O O O Si Hf Hf O Hf Hf O O O Hf O Hf O O O O O O O O O O O Hf Hf O O O O O O O O O O O Hf O O O Hf O Hf Hf O Hf O O Hf O Hf Hf O O Hf O O Hf O O Hf Hf O Hf O O O Hf O Hf O O Hf Li O Ta Li O O O Li O O O Ta Ta O Li O O O O Ta", "tags": "01001000000011111010000110011010001111010101011010101011001001100001111011121212221222222221112211222112122112121211121212221112211121211112122111111111111111111111", "positions_angstrom": [[1.001, 0.464, 6.458], [0.765, 9.089, 10.069], [0.733, 9.462, 5.832], [10.414, 1.648, 6.117], [2.825, 8.378, 11.627], [9.079, 9.995, 8.796], [3.467, 5.588, 7.671], [7.79, 6.24, 5.47], [2.524, 7.428, 5.845], [0.857, 7.606, 7.783], [3.625, 1.691, 6.922], [9.263, 5.832, 6.053], [9.912, 1.624, 12.997], [4.138, 9.343, 11.919], [6.36, 2.141, 12.934], [6.617, 4.279, 11.744], [7.441, 6.708, 11.773], [1.061, 4.887, 8.02], [1.12, 10.288, 12.311], [0.24, 6.236, 8.413], [2.949, 3.075, 7.409], [9.174, 3.035, 8.15], [0.988, 7.881, 6.181], [7.88, 5.224, 11.34], [2.313, 3.785, 11.395], [4.939, 6.402, 5.522], [7.831, 2.153, 6.092], [0.429, 1.219, 11.853], [0.07, 6.317, 9.982], [4.55, 7.909, 7.603], [5.221, 2.079, 10.428], [6.599, 3.22, 8.15], [0.977, 0.293, 8.064], [2.572, 4.368, 8.283], [6.422, 2.673, 11.399], [0.058, 10.334, 9.311], [0.187, 6.041, 11.556], [7.479, 9.036, 10.638], [10.41, 6.859, 5.461], [5.448, 8.427, 12.136], [3.802, 6.824, 6.638], [7.737, 2.412, 10.436], [9.294, 2.764, 6.526], [8.075, 4.874, 9.762], [5.089, 1.95, 6.254], [6.514, 7.834, 11.133], [2.805, 4.072, 9.866], [7.906, 3.385, 9.127], [1.475, 2.417, 11.501], [3.947, 0.714, 8.156], [6.04, 2.076, 15.559], [9.305, 6.053, 7.677], [10.28, 0.977, 10.4], [6.349, 5.993, 7.632], [1.515, 5.156, 11.87], [6.463, 3.032, 14.348], [7.565, 9.588, 9.126], [6.233, 4.165, 5.696], [0.409, 7.537, 12.173], [6.339, 5.727, 6.026], [6.504, 0.295, 8.9], [5.004, 0.732, 9.468], [1.245, 8.836, 11.595], [2.498, 0.951, 6.011], [7.126, 8.416, 8.107], [6.422, 2.822, 6.563], [9.533, 4.225, 5.801], [9.38, 5.184, 12.03], [5.677, 7.175, 9.91], [3.473, 3.591, 12.508], [4.364, 10.202, 10.559], [5.906, 7.376, 8.338], [1.282, 3.939, 19.349], [8.352, 3.791, 19.254], [8.226, 10.09, 17.616], [8.252, 7.992, 22.994], [4.766, 9.447, 19.35], [1.248, 9.246, 21.41], [2.922, 10.541, 19.657], [1.252, 1.271, 21.605], [3.001, 10.658, 21.894], [4.751, 9.246, 21.412], [6.658, 6.234, 18.033], [10.004, 6.842, 23.418], [3.001, 4.035, 23.365], [8.251, 6.519, 21.608], [10.001, 9.282, 23.367], [4.75, 3.995, 21.409], [6.497, 4.034, 23.364], [6.5, 9.284, 23.37], [3.002, 1.595, 23.418], [8.254, 7.542, 17.846], [8.493, 5.007, 17.61], [-0.413, 7.93, 19.475], [3.001, 5.407, 21.894], [10.001, 10.656, 21.896], [0.09, 2.456, 16.496], [6.009, 7.922, 18.898], [10.002, 4.033, 23.363], [6.5, 1.594, 23.423], [1.252, 3.996, 21.409], [6.578, 10.293, 19.812], [10.005, 5.179, 19.727], [3.002, 6.844, 23.421], [-0.238, 9.658, 15.397], [8.25, 9.246, 21.412], [4.753, 1.27, 21.604], [9.67, 1.208, 17.808], [4.8, 10.97, 17.874], [4.75, 6.521, 21.605], [2.832, 5.276, 19.768], [6.501, 10.657, 21.898], [0.999, 10.652, 17.832], [1.253, 7.991, 22.992], [2.863, 1.005, 17.471], [4.751, 5.493, 17.511], [6.653, 0.814, 16.906], [8.25, 1.27, 21.609], [4.568, 7.172, 14.152], [4.752, 2.742, 22.992], [3.881, 7.454, 16.445], [8.251, 2.742, 22.994], [4.751, 7.992, 22.994], [6.5, 6.845, 23.418], [2.379, 2.732, 18.258], [9.603, 2.393, 14.8], [7.738, 2.128, 18.196], [10.002, 1.594, 23.419], [1.252, 2.743, 22.992], [1.321, 7.85, 17.662], [9.833, 10.428, 19.709], [1.23, 9.222, 19.293], [6.5, 5.407, 21.894], [10.115, 2.675, 19.156], [10.002, 5.407, 21.893], [2.742, 9.766, 16.15], [6.79, 5.116, 19.663], [2.08, 8.058, 14.308], [8.229, 9.03, 19.319], [1.254, 6.521, 21.602], [10.031, 6.494, 18.011], [2.997, 9.285, 23.364], [8.25, 3.996, 21.41], [2.988, 6.448, 18.152], [8.358, 5.394, 15.615], [8.482, 1.176, 15.818], [4.847, 5.882, 15.501], [1.467, 3.754, 16.584], [5.289, 4.191, 14.446], [3.153, 2.012, 15.672], [3.955, 9.993, 13.381], [8.634, 8.814, 16.165], [3.022, 4.941, 15.397], [7.982, 3.652, 14.537], [3.152, 8.058, 19.297], [2.967, 3.358, 14.401], [4.098, 8.96, 15.084], [6.648, 6.18, 15.91], [2.867, 6.936, 13.092], [5.672, 9.656, 15.748], [1.265, 5.251, 17.738], [-0.328, 6.944, 15.951], [1.16, 3.356, 14.292], [0.968, 8.384, 15.741]]}, "run_times": ["melt and quench of 2 cells with the learned potential PET-MAD, 64 runs (164 atoms): 1,994 to 6,087 s each on 4 vCPUs (AMD EPYC, Intel Xeon).", "r²SCAN relaxation, 128 runs (164 atoms): 133 to 857 s each on 16 vCPUs (AMD EPYC, Intel Xeon).", "HSE06 single point, 4 runs (164 atoms): 592 to 781 s each on 16 vCPUs (AMD EPYC, Intel Xeon)."]}